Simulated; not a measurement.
{"formula": "MnSi2O5", "space_group": "C2/c", "property": "band gap", "method": {"name": "HSE06, without phonons or spin–orbit coupling", "program": "dft", "known_error": "We have no test on such salts of divalent manganese, and in our tests on ten ionic halides without moments, to which it gave 4 to 6 eV, HSE06 was 1.1 to 2.6 eV narrower than the measured band gap."}, "notes": ["Excitations within a partly filled d shell can absorb light far below this gap.", "Coordinates of k are in the reciprocal axes of the conventional cell.", "The remaining notes are on the crystal's structure and ground state.", "The measured crystal that matches it was made under high pressure, and may be only metastable at normal pressure.", "r²SCAN+U can choose the wrong magnetic order, or give one to a crystal that really has none."], "values": {"band_gap_eV": 5.35, "gap_type": "indirect", "valence_top_at": "zone-boundary point k = (0, 0, 0.5)", "conduction_bottom_at": "Γ", "least_direct_gap_eV": 5.42, "least_direct_gap_at": "Γ", "sizes_of_the_largest_moments_within_atomic_spheres_μB": {"Mn": 4.2}}, "structure": {"cell": {"a": 6.359, "b": 8.152, "c": 6.597, "beta": 114.64}, "sites": [["Mn", "4e", 0, 0.3201, 0.25], ["Si", "4a", 0, 0, 0], ["Si", "4e", 0, 0.6759, 0.25], ["O", "4e", 0, 0.0649, 0.25], ["O", "8f", 0.0894, 0.2081, 0.6007], ["O", "8f", 0.1986, 0.4495, 0.9063]], "relaxed_in": "r²SCAN+U (U = 1.7 eV on Mn)", "starting_structure": "a measured one from the Crystallography Open Database"}, "ground_state": {"method": "r²SCAN+U", "program": "dft", "energy_above_hull_meV_per_atom": 73, "band_gap_eV": 4.33, "magnetic_order": "antiferromagnetic"}, "run_times": {"this_property": ["HSE06 single point with band energies (16 atoms, 45 k-points, bands at 1 k-point, spin-polarised): 74 s on 16 vCPUs (AMD EPYC)."]}}